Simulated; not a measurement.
{"formula": "BaPdRuO6", "space_group": "P312", "property": "lattice thermal conductivity", "of": {"temperature_K": 300}, "method": {"name": "harmonic phonons by finite displacements in r²SCAN", "program": "Our DFT code for the forces and phonopy 4.13 for the interpolation, with our own scripts for the force constants and sums", "known_error": "In our tests of r²SCAN, 11 of 136 crystals with a measured structure had an imaginary mode, and in 7 crystals whose lowest mode was at 20i to 73i cm⁻¹, VASP's lay within 9 cm⁻¹ of it."}, "notes": ["Its magnetic state has less symmetry than its space group, as has any distortion that comes with it, which can split modes, and where it makes two kinds of one named point, the softer is listed.", "The electrons are smeared by 0.15 eV, which weakens any anomaly that comes from the Fermi surface.", "The k-points can move a metal's low modes far: in our tests a denser mesh raised one by half in one metal, and made a large imaginary one real in another.", "The spectrum is that of this magnetic state, and weak moments that the real metal lacks could hide an instability.", "The remaining notes are on the crystal's structure and ground state.", "Without a U, r²SCAN can turn an insulating oxide or halide with moments into a metal.", "r²SCAN can give a metal moments that are too large, or that the real one lacks, and can choose the wrong order."], "caution": "Some of these results are doubtful; see the notes after them.", "values": {"conductivity_W_per_m_K": null}, "structure": {"cell": {"a": 5.226, "c": 5.678}, "sites": [["Ba", "1a", 0, 0, 0], ["Pd", "1d", "1/3", "2/3", 0.5], ["Ru", "1f", "2/3", "1/3", 0.5], ["O", "6l", 0.3882, 0.0092, 0.6896]], "relaxed_in": "r²SCAN", "starting_structure": "a calculated one from the Alexandria database"}, "ground_state": {"method": "r²SCAN", "program": "our DFT code", "energy_above_hull_meV_per_atom": 43, "magnetic_order": "ferromagnetic"}, "notes_on_the_results": {"notes": ["No conductivity was calculated, since the Boltzmann equation needs every phonon to be real.", "The imaginary modes weren't calculated again with more k-points, although too few can make one where the bands are steep.", "There are imaginary modes at 2 of the 6 wavevectors that were calculated. The lowest calculated mode is 117i cm⁻¹ at M. It has 54% of its kinetic energy on O, 30% on Ru and 14% on Pd, and moves the atoms mostly perpendicular to c. O moves furthest. So in r²SCAN the crystal would distort at 0 K, but that functional can invent such a mode in a magnetic metal. In our test it gave a stable ferromagnet (hcp Co) a mode of about 250i cm⁻¹ in two codes, where PBEsol has a real one at 266 cm⁻¹.", "The remaining notes are on the crystal's structure and ground state.", "A distortion to a lower symmetry strains the crystal by up to 1.0% and shifts atoms by up to 0.03 Å, which is averaged out in the structure that is given.", "The ground state leaves out spin–orbit coupling, which is strong on Ru, and can change or remove the moments, and with them the order and any gap."]}, "run_times": {"this_property": ["Our DFT code, r²SCAN single point, 128 runs (spin-polarised): from 21 s (9 atoms, 480 k-points) to 69 s (18 atoms, 240 k-points) on 16 vCPUs (AMD EPYC), summing to 97 min.", "phonopy, phonon spectrum and thermal properties from given force constants (9 atoms): 2 s on 4 vCPUs (AMD EPYC).", "phonopy, phonon density of states from given force constants (9 atoms): 2 s on 4 vCPUs (AMD EPYC).", "Together these used 26 vCPU-hours."]}}